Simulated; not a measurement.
{"formula": "Zr2Pd2GaBi", "space_group": "I-42d", "property": "piezoelectric response", "method": {"name": "r²SCAN, from the Berry phases and stresses of strained cells, the Born charges and the vibrations at Γ, at 0 K", "program": "dft", "known_error": "In our tests of r²SCAN on three crystals like wurtzite, d₃₃ was 2 to 20% from the measured one, and a soft crystal's coefficients, or those whose electrons' and atoms' parts largely cancel, can be much further off."}, "notes": ["The coefficients are the independent ones of one domain, in Voigt's notation, with x along a and y in the plane of a and b. e is for a held strain, and d for a free crystal. Both change sign in the inverted crystal.", "The values leave out spin–orbit coupling.", "The remaining notes are on the crystal's structure and ground state.", "Without spin–orbit coupling, the gap in r²SCAN of a compound of Pb, Bi or Po can be far wider than the real one, as it is in PbTe and Bi₂Te₃."], "values": {"largest_longitudinal_e_C_per_m2": 0.19, "largest_longitudinal_d_pC_per_N": 1.5, "largest_shear_d_pC_per_N": 3.1, "size_of_hydrostatic_d_pC_per_N": 0.0, "largest_longitudinal_g_mV_m_per_N": 7.1, "largest_thickness_coupling_k2_percent": 0.1, "largest_shear_thickness_coupling_k2_percent": 0.3, "largest_clamped_film_e31f_C_per_m2": 0.2, "largest_harvesting_figure_GPa": 0.18, "e_C_per_m2": {"e14": -0.19, "e36": -0.11}, "d_pC_per_N": {"d14": -3.1, "d36": -1.8}, "elastic_constants_GPa": {"C11": 179, "C12": 95.2, "C13": 93.2, "C33": 178, "C44": 62.1, "C66": 62.3}}, "structure": {"cell": {"a": 6.333, "c": 12.608}, "sites": [["Zr", "8c", 0, 0, 0.2434], ["Pd", "8d", 0.2371, 0.25, 0.125], ["Ga", "4a", 0, 0, 0], ["Bi", "4b", 0, 0, 0.5]], "relaxed_in": "r²SCAN", "starting_structure": "a calculated one from the Open Quantum Materials Database"}, "ground_state": {"method": "r²SCAN", "program": "dft", "energy_above_hull_meV_per_atom": 0, "magnetic_order": "none"}, "notes_on_the_results": {"notes": ["The longitudinal e is largest in size along (x, y, z) = (0.58, 0.58, 0.58), at −0.19 C/m². Of that, +0.05 comes from the electrons with the atoms held, and −0.24 from the atoms' shifts, to which the vibration at 214 cm⁻¹ (70% Zr and 19% Pd, by kinetic energy) gives −0.18.", "A plate's most nearly longitudinal thickness vibration has a coupling k² of up to 0.1%, with the plate's normal along (x, y, z) = (0.58, 0.58, 0.57). Along it, the static permittivity with the cell held is 24.4, and the stiffness against stretching is 205 GPa. A shear thickness vibration's k² is up to 0.3%, with the normal along the lattice's [110]. Its motion is along (x, y, z) = (0.00, 0.00, 1.00), with an e of 0.19 C/m² in size and a stiffness at zero field of 62.1 GPa. The static permittivity along that normal is 24.2.", "In a film that its substrate holds in the plane, the transverse coefficient e₃₁,f, which is the charge on its faces for a stretch in the plane, is up to 0.20 C/m² in size, with the film's normal along (x, y, z) = (0.58, 0.58, 0.57). With that normal, e₃₁,f is +0.20 C/m² for a stretch along (x, y, z) = (−0.40, −0.40, 0.82), against +0.14 for one across that. Of the +0.20, −0.04 comes from the electrons with the atoms held, and +0.24 from the atoms' shifts, which follow the vibration at 214 cm⁻¹ (70% Zr and 19% Pd, by kinetic energy). The harvesting figure e₃₁,f²/ε is up to 0.18 GPa, with the normal along (x, y, z) = (0.58, 0.58, 0.57), where the film's relative permittivity is 24.4.", "In size, the largest longitudinal d is 1.5 pC/N, along (x, y, z) = (0.58, 0.58, 0.58). The largest voltage coefficient g of a plate with electrodes on its faces, which is d over the free crystal's permittivity, both along its normal, is 7.1 mV m/N, along (x, y, z) = (0.58, 0.58, 0.57). The largest shear coefficient of any cut is 3.1 pC/N in size, with the field along a, and the shear in the plane normal to the field. The crystal isn't polar, so an equal pressure on all sides gives no polarisation."]}, "run_times": {"this_property": ["r²SCAN DFPT Γ-point phonons, permittivity and Born charges with their ground state (12 atoms, 147 k-points, 8×8×8 k-mesh for the density and further k-points of its own for the field's response): 1.8 min on 16 vCPUs (AMD EPYC).", "r²SCAN single point with Berry-phase polarisation, 2 runs (12 atoms, 7×7×7 k-mesh): 52 to 75 s each on 4 vCPUs (Intel Xeon).", "r²SCAN single point with Berry-phase polarisation, 3 runs (12 atoms, 7×7×7 k-mesh): 13 to 18 s each on 16 vCPUs (AMD EPYC), summing to 48 s.", "Together these used 51 vCPU-minutes."]}}